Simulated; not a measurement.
{"formula": "C9H6EuN3O7", "space_group": "P-1", "property": "Bader charges", "method": {"name": "r²SCAN+rVV10, with Bader's analysis of the density", "program": "our DFT code", "known_error": "In our tests on over 100 crystals, our DFT code's and VASP's mean charges of an element differed by 0.01 e in the median, and by about 0.3 e at most, in perchlorates, where our DFT code's match a calculation with all the electrons."}, "notes": ["Sites are numbered by element in the order of the structure's list, and are given only where an element's atoms differ by 0.05 e or more.", "A Bader charge is not an oxidation state: in a salt it's usually smaller, and in an alloy it also counts how the atoms share the space.", "Our own script averages the atoms' charges, and gives any maximum of the density on a bond between two like atoms of a non-metal or metalloid to those atoms.", "The remaining notes are on the crystal's structure and ground state.", "r²SCAN puts Eu's filled 4f levels too high, which narrows the gap of a compound of divalent Eu or closes it, and its volume can be 5% too small. It also binds trivalent Eu too weakly, by about 0.6 eV for each Eu atom beyond its usual error, in our test against measurement.", "Beside the open 4f shell of trivalent Ce, Eu or Yb, the gap in r²SCAN+rVV10 usually opens at the 4f levels, and was 4 to 8 times too narrow in our tests on five oxides.", "r²SCAN+rVV10 can choose the wrong magnetic order, or give one to a crystal that really has none."], "caution": "The crystal's structure or ground state is in some doubt; see the notes after the results.", "structure": {"cell": {"a": 7.02, "b": 7.93, "c": 10.137, "alpha": 92.49, "beta": 100.06, "gamma": 103.52}, "sites": [["Eu", "2i", 0.214, 0.2104, 0.0804], ["C", "2i", 0.0587, 0.8794, 0.2378], ["C", "2i", 0.093, 0.5507, 0.9741], ["C", "2i", 0.1507, 0.7491, 0.4884], ["C", "2i", 0.166, 0.9999, 0.3534], ["C", "2i", 0.2097, 0.9358, 0.4785], ["C", "2i", 0.3026, 0.0536, 0.5904], ["C", "2i", 0.3075, 0.281, 0.4428], ["C", "2i", 0.3503, 0.2292, 0.5726], ["C", "2i", 0.4957, 0.0424, 0.9326], ["O", "2i", 0.013, 0.9399, 0.123], ["O", "2i", 0.0752, 0.6806, 0.9118], ["O", "2i", 0.1818, 0.6767, 0.5945], ["O", "2i", 0.2478, 0.4945, 0.9989], ["O", "2i", 0.4062, 0.1614, 0.9173], ["O", "2i", 0.4215, 0.0174, 0.1523], ["O", "2i", 0.4663, 0.6008, 0.8001], ["N", "2i", -0.0059, 0.2886, 0.7511], ["N", "2i", 0.0543, 0.6542, 0.3712], ["N", "2i", 0.2179, 0.1706, 0.3352], ["H", "2i", -0.0105, 0.5246, 0.3763], ["H", "2i", 0.3365, 0.0072, 0.6884], ["H", "2i", 0.3465, 0.4177, 0.4245], ["H", "2i", 0.3759, 0.6526, 0.74], ["H", "2i", 0.3904, 0.5523, 0.8685], ["H", "2i", 0.4175, 0.3252, 0.6577]], "relaxed_in": "r²SCAN+rVV10", "starting_structure": "a measured one from the Crystallography Open Database"}, "values": {"mean_charges_e": {"Eu": 2.17, "C": 0.82, "O": -1.26, "N": -0.98, "H": 0.36}, "charges_of_unlike_sites_e": {"C1": 1.42, "C2": 1.76, "C3": 1.44, "C4": 0.54, "C5": -0.02, "C6": -0.02, "C7": 0.56, "C8": -0.02, "C9": 1.75, "N1": -0.75, "N2": -0.87, "N3": -1.32, "H1": 0.52, "H2": 0.16, "H3": 0.08, "H4": 0.63, "H5": 0.64, "H6": 0.13}, "mean_basin_volumes_Å3": {"Eu": 15.1, "C": 7.8, "O": 16.3, "N": 13.9, "H": 4.0}}, "ground_state": {"method": "r²SCAN+rVV10", "program": "our DFT code", "energy_above_hull_meV_per_atom": 178, "magnetic_order": "ferromagnetic", "kind_of_order_is_decided_in_this_method": false}, "notes_on_the_results": {"notes": ["The remaining notes are on the crystal's structure and ground state.", "Its Eu has a moment of about 6 μB, which marks it as trivalent, or nearly so. The real trivalent ion has no moment in its ground state, since its orbital moment, which is left out here, cancels its spin. r²SCAN+rVV10 also puts its one empty majority-spin 4f level at or just above the Fermi level, which closes any real gap or makes it far too narrow.", "The magnetic order is undecided, since the lowest states are too close to rank with confidence."]}, "run_times": {"this_property": ["Our DFT code, r²SCAN+rVV10 single point with Bader charges (52 atoms, 80 k-points, spin-polarised): 3.2 min on 16 vCPUs (AMD EPYC)."]}}